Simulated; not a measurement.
{"formula": "BaMg10Au2", "space_group": "Fmmm", "property": "relaxed structure and formation energy", "method": {"name": "r²SCAN", "program": "dft", "known_error": "On alloys and other crystals with few anions or none in our tests, it missed measured formation enthalpies by 0.05 eV per atom and volumes by 1.5% on average. Its competing phases and elements may have used any of our builds. Put on one zero, their energies agreed within 0.13 meV per atom in nine of ten, but about one magnetic run in fifty ended in another state."}, "notes": ["A learned potential took the relaxation's first steps, and DFT finished it. No distortion of lower symmetry was looked for, except any that an order of spins or orbitals brings, so the crystal may be unstable against one.", "The values with spin–orbit coupling rest on a further run, with no atom moved. All the others leave it out.", "The hull is built from a list of measured and predicted phases of these elements, in the same method. Most of those were relaxed by a learned potential and then loosely by DFT, which in a few left the potential's cell as it was.", "In our tests the cohesive energies of 22 transition metals missed by 0.4 eV per atom on average, and a compound carries its elements' errors in proportion.", "The states at the Fermi level are averaged over about 0.1 eV.", "A label such as Mg1 counts that element's sites, in the structure's order.", "The formation energy is relative to bcc Ba, hcp Mg and fcc Au.", "Our list of phases has no other structure of this formula, so none was compared."], "structure": {"cell": {"a": 5.785, "b": 14.207, "c": 14.76}, "sites": [["Ba", "4a", 0, 0, 0], ["Mg", "8e", 0.25, 0.25, 0], ["Mg", "16m", 0, 0.1064, 0.3805], ["Mg", "16m", 0, 0.1669, 0.1825], ["Au", "8d", 0.25, 0, 0.25]], "relaxed_in": "r²SCAN", "before_relaxation": {"source": "a calculated one from the Alexandria database", "space_group": "Fmmm", "cell": {"a": 5.796, "b": 14.438, "c": 14.724}, "sites": [["Ba", "4a", 0, 0, 0], ["Mg", "8e", 0.25, 0.25, 0], ["Mg", "16m", 0, 0.1051, 0.3828], ["Mg", "16m", 0, 0.1668, 0.1824], ["Au", "8d", 0.25, 0, 0.25]]}}, "values": {"formation_energy_eV_per_atom": -0.221, "energy_above_hull_meV_per_atom": 79, "cohesive_energy_eV_per_atom": 2.22, "band_gap_eV": 0.0, "states_at_fermi_level_per_eV_per_atom": 0.52, "unenhanced_sommerfeld_coefficient_mJ_per_K2_per_mol_of_atoms": 1.23, "density_g_per_cm3": 4.24, "volume_Å3_per_atom": 23.33, "magnetic_order": "none", "formation_energy_with_spin_orbit_eV_per_atom": -0.227, "band_gap_with_spin_orbit_eV": 0.0, "states_at_fermi_level_with_spin_orbit_per_eV_per_atom": 0.52, "dimensions_of_bonding": 3, "is_polar": false, "nearest_neighbours_Å": {"Mg–Au": 2.84, "Mg–Mg": 2.89, "Ba–Mg": 3.59}, "neighbours": {"Ba": "16 Mg (4 at 3.59, 8 at 3.71 and 4 at 3.84 Å) and 4 Au at 3.96 Å", "Mg1": "10 Mg (2 at 2.89, 4 at 3.06 and 4 at 3.28 Å) and 2 Ba at 3.84 Å [icosahedron]", "Mg2": "2 Au at 2.84 Å, 8 Mg at 3.02 to 3.53 Å and 2 Ba at 3.71 Å [distorted icosahedron]", "Mg3": "2 Au at 2.95 Å, 9 Mg at 3.05 to 3.51 Å and 1 Ba at 3.59 Å", "Au": "8 Mg (4 at 2.84 and 4 at 2.95 Å), 2 Au at 2.89 Å and 2 Ba at 3.96 Å [icosahedron]"}, "lowest_mixture_of_other_formulas": [{"formula": "BaMg9Au2", "space_group": "I4_1/amd", "share_of_atoms": 0.755, "formation_energy_eV_per_atom": -0.321, "structure_is_from": "Alexandria"}, {"formula": "Ba2Mg17", "space_group": "R-3m", "share_of_atoms": 0.133, "formation_energy_eV_per_atom": -0.068, "structure_is_from": "the Materials Project"}, {"formula": "Mg3Au", "space_group": "P6_3cm", "share_of_atoms": 0.112, "formation_energy_eV_per_atom": -0.434, "structure_is_from": "the Materials Project"}], "energy_above_that_mixture_meV_per_atom": 79}, "notes_on_the_results": {"notes": ["No moments survive from a start with parallel spins."]}, "run_times": {"relaxation_and_ground_state": ["The learned potential PET-MAD, first guess at the structure, which DFT may not use (13 atoms): 9 s on 4 vCPUs (AMD EPYC).", "r²SCAN single point, 3 runs (13 atoms): from 19 s (108 k-points, light settings) to 40 s (32 k-points, spin-polarised) on 4 vCPUs, summing to 82 s.", "r²SCAN single point (13 atoms, 320 k-points): 9 s on 16 vCPUs (AMD EPYC).", "r²SCAN relaxation (13 atoms, 160 k-points, 5 steps): 9 s on 16 vCPUs (AMD EPYC).", "r²SCAN single point with band energies (13 atoms, 160 k-points, bands at 136 k-points): 14 s on 16 vCPUs (AMD EPYC).", "r²SCAN single point with density of states (13 atoms, 81 k-points, 648-point k-mesh for the density of states): 10 s on 16 vCPUs (AMD EPYC).", "r²SCAN+SOC single point with density of states (13 atoms, 81 k-points, 648-point k-mesh for the density of states): 36 s on 16 vCPUs (AMD EPYC).", "Together these used 27 vCPU-minutes."]}}